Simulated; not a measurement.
{"formula": "CaIrSn", "space_group": "P-62m", "property": "Mössbauer parameters", "of": {"nucleus": "119Sn"}, "method": {"name": "r²SCAN", "program": "dft", "known_error": "In our tests its isomer shifts missed 27 measured ones by 0.12 mm/s on average, and its splittings were typically a quarter off, and too large for tin(II)."}, "notes": ["The parameters are for atoms at rest. Velocities are for the γ ray of 23.87 keV. The splitting has the sign of eQVzz, for the excited level's tabulated quadrupole moment Q of −132 mb (Stone, IAEA, INDC(NDS)-0833, 2021).", "The isomer shift is against CaSnO₃ or SnO₂, from the density at the nucleus by a straight line that is fitted to the measured shifts of 27 sites. How well it ranks similar crystals hasn't been tested.", "Spin–orbit coupling is left out, which can move the gradients at and beside Ir and Sn. In our tests it moved some heavy elements' by next to nothing, and Bi's in Bi₂Se₃ by over half."], "values": {"sites": {"Sn": {"isomer_shift_mm_per_s": 1.71, "quadrupole_splitting_mm_per_s": 0.49, "Vzz_1e21_V_per_m2": -5.82, "asymmetry": 0.39, "Vzz_axis": "along c"}}}, "structure": {"cell": {"a": 7.208, "c": 4.278}, "sites": [["Ca", "3f", 0.4119, 0, 0], ["Ir", "1a", 0, 0, 0], ["Ir", "2d", "1/3", "2/3", 0.5], ["Sn", "3g", 0.7466, 0, 0.5]], "relaxed_in": "r²SCAN", "starting_structure": "a calculated one from the Alexandria database"}, "ground_state": {"method": "r²SCAN", "program": "dft", "energy_above_hull_meV_per_atom": 42, "magnetic_order": "none"}, "notes_on_the_results": {"notes": ["By Löwdin's projections, Sn's valence shell holds 1.38 s and 2.80 p electrons, of which the p orbital along the axis of Vzz holds 1.02 electrons, and the two across it 0.89 each on average. These counts move charge from anions to cations, so they compare only between sites with like neighbours, and to about 0.03 electron. In our tests an imbalance of under 0.2 electron followed the gradient poorly. In a few test crystals an s electron was worth about +3.6 mm/s of shift, and a p electron −0.4.", "The remaining notes are on the crystal's structure and ground state.", "Another structure of this formula, one from OQMD in space group Pnma, lies 40 meV per atom below the crystal."]}, "run_times": {"this_property": ["r²SCAN single point with electric field gradients (9 atoms, 2,736 k-points): 49 s on 16 vCPUs (Intel Xeon).", "r²SCAN single point with electric field gradients (9 atoms, 1,215 k-points): 45 s on 4 vCPUs (Intel Xeon).", "r²SCAN single point (9 atoms, 588 k-points): 41 s on 4 vCPUs (Intel Xeon).", "Together these used 19 vCPU-minutes."]}}